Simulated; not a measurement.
{"formula": "RbFeTeO6", "space_group": "P312", "property": "magnetocrystalline anisotropy and orbital moments", "method": {"name": "r²SCAN with spin–orbit coupling, in the projected form, by second variation", "program": "dft", "known_error": "On insulators with first-row d³ or high-spin d⁵ ions in our tests, it missed the measured anisotropy by up to 0.35 meV per magnetic atom. On eight of those in the DFT code, second variation missed by up to 0.13 meV, which was half of that crystal's measured value, and gave the wrong sign for one with a tiny anisotropy. r²SCAN has no unique form for spins that can tilt. On 60 random magnets with small cells, in the DFT code but with older PAW data and coarser k-meshes, the spin–orbit part in its multicollinear form, which we trust less, differed from the projected form's by a median of 21%, and had the other sign for 6. In the projected form, second variation came within 10% of self-consistent runs for 56 of the 58 of those that had both."}, "notes": ["These values belong to the calculated collinear order, which may well not be the real one, and another order would have others.", "The anisotropy is for 0 K, and includes the dipolar energy. We haven't tested the orbital moments against measurements.", "The remaining notes are on the crystal's structure and ground state.", "In our tests on oxides, the gap in r²SCAN with a U missed measured ones by 0.5 eV on average, and was about as often too wide as too narrow.", "r²SCAN+U can choose the wrong magnetic order, or give one to a crystal that really has none."], "caution": "Some of these results are doubtful; see the notes after them.", "structure": {"cell": {"a": 5.054, "c": 6.388}, "sites": [["Rb", "1a", 0, 0, 0], ["Fe", "1d", "1/3", "2/3", 0.5], ["Te", "1f", "2/3", "1/3", 0.5], ["O", "6l", 0.0089, 0.3885, 0.3328]], "relaxed_in": "r²SCAN+U (U = 2.5 eV on Fe)", "starting_structure": "a calculated one from the Alexandria database"}, "values": {"anisotropy_constant_MJ_per_m3": 0.013, "anisotropy_energy_meV_per_magnetic_atom": 0.011, "easy_axis": "c", "direction_is_clear_of_the_known_error": false, "spin_magnetisation_T": 0.25, "orbital_moments_μB": {"spins along c": {"Fe": 0.004}, "spins along [1 −1 0]": {"Fe": 0.005}}}, "ground_state": {"method": "r²SCAN+U", "program": "dft", "energy_above_hull_meV_per_atom": 69, "magnetic_order": "ferromagnetic", "kind_of_order_is_decided_in_this_method": false}, "notes_on_the_results": {"notes": ["Spin–orbit coupling is added to the collinear state by second variation. In r²SCAN the spin moments within atomic spheres are Fe 2.38, O 0.06 μB. This calculation leaves out the U, so its moments and gap differ from the ground state's. Without spin–orbit coupling, and on a rough k-mesh, the gap is about 1.4 eV.", "The easy axis comes out as c. Spins at right angles to it, along [1 −1 0], cost 0.0112 meV per magnetic atom more, so K = 0.0128 MJ/m³, to within about 0.0013 from the k-points and their smearing. K is less than semilocal functionals usually miss by in an insulator, so which direction is easier isn't settled.", "In meV per magnetic atom, the energy along [1 −1 0] less that along c is made of +0.0190 from spin–orbit coupling in second variation and −0.0078 from the dipolar fields between the atoms (without a sample's shape). Half the change in each element's spin–orbit energy is Rb −0.0032, Fe −0.0182, Te +0.0147, O +0.0259. That splits what two elements cause together equally between them, and would add up to the first part if second order were exact.", "Orbital moments are means over a site's atoms, projected on orthogonalised (Löwdin) atomic orbitals, in second variation, and positive where parallel to the atom's spin.", "The anisotropy field 2|K|/M would be 0.130 T and the hardness 0.51, but no field, magnetic hardness or energy product is given as a value, since K's sign isn't settled.", "The dipolar part is summed over the spin density of the run without spin–orbit coupling. It leaves out each atom's field on itself, taking an atom to be all the points that lie nearest to it. With touching spheres as the atoms, it would be −0.0066 meV per magnetic atom, in place of −0.0078.", "In its projected form, r²SCAN sees the spin density only along the direction that is being tested, so a tilt of the spins away from that direction has no exchange field.", "The finest k-mesh has 648 points, with a smearing of 0.05 eV. The directions are compared by their free energies at that smearing. The PAW data and the cutoff, of 594 eV, are the defaults of the DFT code.", "The remaining notes are on the crystal's structure and ground state.", "The magnetic order is undecided, since the lowest states are too close to rank with confidence."]}, "run_times": {"this_property": ["r²SCAN single point (9 atoms, 81 k-points, spin-polarised): 16 s on 4 vCPUs (Intel Xeon).", "NumPy and SciPy, dipolar sum over the spin density: 6 s on 4 vCPUs (Intel Xeon).", "r²SCAN single point with force-theorem magnetic anisotropy, continued from the converged state (9 atoms, 81 k-points, 648-point k-mesh for the non-self-consistent bands, spin-polarised): 87 s on 4 vCPUs (Intel Xeon).", "Together these used 7.3 vCPU-minutes."]}}